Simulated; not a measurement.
{"formula": "HfZrRu", "space_group": "I4mm", "property": "optical response and colour of a metal", "method": {"name": "r²SCAN", "program": "dft", "known_error": "In our tests on 21 metals, its reflectance near 633 nm missed the measured one by 4 percentage points in the median, but by 19 to 28 in copper, TiN and AuAl₂, and in an earlier test by 38 in VN."}, "notes": ["The spectrum is that of independent particles, without local fields or spin–orbit coupling. The free electrons' damping isn't calculated, but taken as 0.1 eV. The transitions between bands are smeared by 0.1 eV, and their lifetimes, which would smooth peaks and dips, are left out.", "A reflectance is a flat surface's at normal incidence, and the colour is that of its mirror reflection in daylight. They and ε are means over polarisations. The film is free-standing and has that mean ε, and the sunlight is AM1.5G. The sphere is far smaller than the wavelength, and a value for a range is a mean over photon energy.", "The lowest plasmon is taken as the first energy at which ε₁ rises through zero with an ε₂ under 2, or under 5 if that zero is sharp. The strongest peak of energy loss can lie far higher. Over 8 eV ε₁ often grazes zero, so the plasmon can be many eV wide, and another zero could have counted. Its energy hasn't been tested against measurement."], "structure": {"cell": {"a": 3.268, "c": 10.54}, "sites": [["Hf", "2a", 0, 0, 0], ["Zr", "2a", 0, 0, 0.3041], ["Ru", "2a", 0, 0, 0.6485]], "relaxed_in": "r²SCAN", "starting_structure": "a calculated one from the Alexandria database"}, "values": {"unscreened_plasma_energy_of_free_electrons_eV": 4.45, "least_unscreened_plasma_energy_over_polarisations_eV": 3.09, "polarisation_of_plasmon_and_onset": "across c", "lowest_plasmon_eV": 13.28, "interband_onset_eV": null, "reflectance_percent": {"450 nm": 56, "550 nm": 53, "633 nm": 50, "650 nm": 50}, "permittivity_at_633_nm": {"ε1": 9.7, "ε2": 21}, "interband_ε2": {"0.5 eV": 73, "0.75 eV": 35, "1 eV": 24, "1.25 eV": 19, "1.5 eV": 16, "2 eV": 21, "3 eV": 21, "5 eV": 9.2}, "colour_CIELAB": {"L*": 78, "a*": -1, "b*": -3, "C*": 3}, "sunlight_absorbed_by_an_opaque_piece_percent": 44, "daylight_through_a_10_nm_film_percent": 18, "width_of_hyperbolic_range_eV": 0.0, "absorption_of_a_small_sphere_in_water_um2_per_um3": {"400 to 700 nm": 9.7, "700 to 1350 nm": 5.8}, "mean_interband_ε2_from_800_to_2500_nm": 30}, "ground_state": {"method": "r²SCAN", "program": "dft", "energy_above_hull_meV_per_atom": 104, "magnetic_order": "none"}, "notes_on_the_results": {"notes": ["The free electrons' plasma energy is 4.45 eV (5.0 across c and 3.1 along c). The plasmon is given for light polarised across c, where the crystal conducts best. That polarisation's ε₁ first rises through zero at 1.30 eV, but with an ε₂ of 18 that is too damped to count as a plasmon. The lowest zero that is sharp, or has little loss, is the plasmon at 13.28 eV.", "Up to 8 eV, the mean ε₂ of the transitions between bands has a local peak of 26 at 2.4 eV. For light polarised across c, the ε₂ of the transitions between bands is already over 1 at 0.3 eV, the lowest energy that is looked at, so no onset is given. A clear window, in which it stays under 1 just above the plasmon, is looked for only where the plasmon lies under 5 eV.", "At 633 nm, depending on the polarisation, it reflects 49% across c and 52% along c, a contrast of 3 points.", "Between 0.5 and 5 eV, a small sphere of it in water absorbs with its most prominent peak at 1.40 eV, where its cross-section for each volume is 7.6 μm² per μm³ and ε is 3.5 + 16i. By 5 eV that cross-section has risen further, to 58. The sphere's plasmon needs ε₁ near −3.5 and a small ε₂.", "From 2.81 eV to 3.23 eV, ε₁ is negative for one polarisation and positive for another, and that is the widest of several such stretches. But to count as hyperbolic it has to be larger in size than ε₂ in both, and no such range is 0.05 eV wide. Within that stretch it comes nearest at 2.91 eV, where ε is −2.4 + 24i across c and 1.9 + 20i along c."]}, "run_times": {"this_property": ["r²SCAN single point with independent-particle optics (3 atoms, 1,125 k-points, 61 bands, k·p interpolation between the k-points): 66 s on 4 vCPUs (Intel Xeon)."]}}